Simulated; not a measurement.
{"formula": "Ca2Au2Sb", "space_group": "Immm", "property": "Bader charges", "method": {"name": "r²SCAN+rVV10, with Bader's analysis of the density", "program": "our DFT code", "known_error": "In our tests on over 100 crystals, our DFT code's and VASP's mean charges of an element differed by 0.01 e in the median, and by about 0.3 e at most, in perchlorates, where our DFT code's match a calculation with all the electrons."}, "notes": ["A Bader charge is not an oxidation state: in a salt it's usually smaller, and in an alloy it also counts how the atoms share the space.", "Our own script averages the atoms' charges, and gives any maximum of the density on a bond between two like atoms of a non-metal or metalloid to those atoms.", "Electrons between the atoms, as in an electride, count as an atom's unless the density has a maximum there.", "The values leave out spin–orbit coupling."], "structure": {"cell": {"a": 4.387, "b": 6.654, "c": 8.323}, "sites": [["Ca", "4i", 0, 0, 0.2896], ["Au", "4g", 0, 0.2948, 0], ["Sb", "2b", 0, 0.5, 0.5]], "relaxed_in": "r²SCAN+rVV10", "starting_structure": "a calculated one from the Alexandria database"}, "values": {"mean_charges_e": {"Ca": 1.41, "Au": -1.09, "Sb": -0.65}, "mean_basin_volumes_Å3": {"Ca": 14.1, "Au": 30.0, "Sb": 33.3}}, "ground_state": {"method": "r²SCAN+rVV10", "program": "our DFT code", "energy_above_hull_meV_per_atom": 87, "magnetic_order": "none"}, "run_times": {"this_property": ["Our DFT code, r²SCAN+rVV10 single point with Bader charges (5 atoms, 768 k-points): 45 s on 4 vCPUs (Intel Xeon)."]}}